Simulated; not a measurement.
{"formula": "Cu2GaTe2S", "space_group": "Cc", "property": "Bader charges", "method": {"name": "r²SCAN, with Bader's analysis of the density", "program": "our DFT code", "known_error": "In our tests on over 100 crystals, our DFT code's and VASP's mean charges of an element differed by 0.01 e in the median, and by about 0.3 e at most, in perchlorates, where our DFT code's match a calculation with all the electrons."}, "notes": ["Sites are numbered by element in the order of the structure's list, and are given only where an element's atoms differ by 0.05 e or more.", "A Bader charge is not an oxidation state: in a salt it's usually smaller, and in an alloy it also counts how the atoms share the space.", "Our own script averages the atoms' charges, and gives any maximum of the density on a bond between two like atoms of a non-metal or metalloid to those atoms.", "Electrons between the atoms, as in an electride, count as an atom's unless the density has a maximum there.", "The values leave out spin–orbit coupling."], "values": {"mean_charges_e": {"Cu": 0.38, "Ga": 0.83, "Te": -0.37, "S": -0.84}, "charges_of_unlike_sites_e": {"Cu1": 0.43, "Cu2": 0.33, "Te1": -0.42, "Te2": -0.32}, "mean_basin_volumes_Å3": {"Cu": 15.4, "Ga": 16.3, "Te": 34.5, "S": 24.3}}, "structure": {"cell": {"a": 7.045, "b": 12.13, "c": 7.058, "beta": 111.43}, "sites": [["Cu", "4a", 0, 0.0654, 0], ["Cu", "4a", 0.0196, 0.2287, 0.5406], ["Ga", "4a", 0.0599, 0.413, 0.0428], ["Te", "4a", 0.3948, 0.0883, 0.1423], ["Te", "4a", 0.4024, 0.2606, 0.6535], ["S", "4a", 0.4074, 0.4214, 0.1564]], "relaxed_in": "r²SCAN", "starting_structure": "a calculated one from the Open Quantum Materials Database"}, "ground_state": {"method": "r²SCAN", "program": "our DFT code", "energy_above_hull_meV_per_atom": 33, "magnetic_order": "none"}, "run_times": {"this_property": ["Our DFT code, r²SCAN single point with Bader charges (12 atoms, 7×7×7 k-mesh): 33 s on 16 vCPUs (AMD EPYC)."]}}